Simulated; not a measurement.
{"formula": "PdSb", "space_group": "P6_3/mmc", "property": "surface energy and work function", "of": {"face": "(1 0 -1 1)", "terminations": ["Sb, with Pd at 0.25 Å beneath it as cut", "Pd, with Sb at 1.25 Å beneath it as cut"]}, "method": {"name": "r²SCAN on a slab", "program": "dft", "known_error": "In our r²SCAN tests, work functions were 0.2 eV too low on average and up to 0.7 (37 faces of 16 crystals), and five elements' mean surface energies within 21% of measurement; compounds' are untested."}, "notes": ["The surface stress is rough: in our test on one face of a metal, it went from 0.8 to 1.9 N/m with the mesh and the thickness.", "The cut breaks 18.2 Pd–Sb (2.76 Å) and 3.6 Pd–Pd (2.82 Å) bonds per nm², for the two new faces together.", "The slab's two sides differ, so its energy and stress are their means, and any pair of numbers is in the order of the terminations.", "The slab is bare and stoichiometric. A learned potential (PET-OMat) chose its cut and starting positions, from which r²SCAN relaxed it, with its middle held. A reconstruction may have been missed, and no other thickness was tried.", "The values leave out spin–orbit coupling."], "values": {"mean_surface_energy_J_per_m2": 0.83, "work_function_eV": [4.69, 4.54], "mean_tensile_surface_stress_averaged_over_directions_N_per_m": 0.5, "outer_atoms_move_out_from_slab_middle_A": [{"Sb": -0.03}, {"Pd": -0.44}]}, "structure": {"cell": {"a": 4.11, "c": 5.641}, "sites": [["Pd", "2a", 0, 0, 0], ["Sb", "2c", "1/3", "2/3", 0.25]], "relaxed_in": "r²SCAN", "starting_structure": "a measured one from the Crystallography Open Database", "slab": {"atoms": 20, "thickness_A": 15.0, "surface_cell": {"a": 4.11, "b": 6.98, "gamma": 72.9}}}, "ground_state": {"method": "r²SCAN", "program": "dft", "energy_above_hull_meV_per_atom": 0, "magnetic_order": "none"}, "notes_on_the_results": {"notes": ["Another cut of this face gives 0.78 J/m²."]}, "run_times": {"this_property": ["The learned potential PET-OMat, first guess at the structure, which DFT may not use (4 atoms): 10 s on 4 vCPUs (AMD EPYC).", "The learned potential PET-OMat, screening and relaxations of candidate slabs, 3 runs (at most 112 atoms): from 22 s (1 face) to 3.1 min (13 faces) on 16 vCPUs, summing to 4.7 min.", "r²SCAN relaxation in a fixed cell, 5 runs (cell with vacuum): from 7 s (12 atoms, 81 k-points, 4 steps) to 2.2 min (40 atoms, 27 k-points, 7 steps) on 16 vCPUs, summing to 3.9 min.", "r²SCAN single point, 6 runs: from 10 s (8 atoms, 1,344 k-points) to 55 s (40 atoms, 70 k-points, cell with vacuum) on 16 vCPUs (AMD EPYC), summing to 3.0 min.", "r²SCAN single point, 4 runs: from 15 s (4 atoms, 2,352 k-points) to 2.8 min (8 atoms, 1,540 k-points) on 4 vCPUs (Intel Xeon), summing to 5.1 min.", "Together these used 3.4 vCPU-hours.", "These runs were for 5 cuts of its faces together."]}}